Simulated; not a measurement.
{"step": "Ir(MeCp)(chd)* + O* → Ir(chd)* + cyclo[C(CH3)(O)CHCHCHCH]*", "abbreviations": {"MeCp": "methylcyclopentadienyl, C6H7", "chd": "1,3-cyclohexadiene, C6H8"}, "face": "Ir(111)", "about": "Part of a network of reactions for the thermal atomic layer deposition of Ir on itself. The slab was cut from the crystal at rev-vdW-DF2's lattice (a = 3.859 Å), and is 11.1 Å thick, with its lowest 67% of atoms held. In rev-vdW-DF2's tests of this slab with Cl, CO and an adatom, a finer k-mesh than the energies' moved an energy of adsorption by up to 0.02 eV (1.0%), a wider cell (where the site was the same) by 0.05 eV (2.3%), and more held layers by 0.06 eV (2.9%), where the percentages are of those energies' mean size.", "method": "Plane-wave PAW DFT in our DFT code. rev-vdW-DF2 made the structures and vibrations, from starts that learned potentials proposed, and r²SCAN+rVV10, optB88-vdW and RPBE are single points on those structures. optB88-vdW is close kin to rev-vdW-DF2, so their agreement shows little, and RPBE has no dispersion, so it binds large fragments too weakly. A star marks what is adsorbed. Each fragment is alone in its cell on a clean face, where a film that grows is crowded and rough. Energies are electronic, with no zero-point energy unless they say so. The slab is Ir150, with its lowest 100 atoms held, in a cell of 1.61 nm² by 32.5 Å, with a dipole correction. Its k-mesh is 2×2 shifted for structures and 3×3 shifted for energies, which are extrapolated from a Gaussian smearing of 0.2 eV. Each energy had a search for lower electronic states. rev-vdW-DF2's also tested for a magnet, and the other methods have spin only where it found one. Wavenumbers are with the slab held still, so by the reduced mass the stretch of a bond to one of its atoms is too low, by up to about half where that atom is much the lighter. Reactants and products are each at their lowest found, and apart, from runs that aren't among those timed here. For a metal complex that any cycle doses, a whole silane, H2, O2, O3 and N2O, that is only among the forms in which it lands from the gas. Atoms count as bonded within 1.22 times the sum of their covalent radii plus 0.1 Å, and hollows of different stacking aren't told apart.", "search": "The learned potential PET-MAD began 64 scans, and refined the lowest. Another learned potential climbed from 32 copies of the lowest tops. DFT tried 2 of the lowest paths, and a lower one may exist. Moves between sites and conformers are taken to be faster than the step. One calculator jumped between all these structures, which is the likely cause of any warning on its trajectory's energy.", "known_errors": ["Against 15 barriers of small molecules on Ru, Rh, Ir and NiAl, derived from measurements (three are those of functionals that match molecular beams, one of them RPBE), the mean absolute error was 0.41 eV (46% of the mean size) in rev-vdW-DF2, 0.50 (55%) in r²SCAN+rVV10, 0.35 (39%) in optB88-vdW and 0.16 (18%) in RPBE. On average rev-vdW-DF2 put the 7 from the gas 0.56 eV (77%) too low, the 5 splittings on the surface 0.29 eV (31%) too low and the 3 recombinations 0.28 eV (22%) too high. In rev-vdW-DF2, 29 differences between them of over 0.2 eV (0.87 on average) were 58% off, and 86% had the right sign. So rev-vdW-DF2 missed our pass mark (0.2 eV and 25%, with differences under 50% off and 85% right in sign). RPBE met it. Trends between faces are barely tested. No measured case had a halogen, a precursor or a large ligand, or was on Mo or a silicide.", "In all 26 whole reactions that were checked against tabulated enthalpies (of metal halides, carbonyls and RuO₄), all four methods put the way from the gaseous precursor to the film too far uphill, by a mean 1.6 to 1.9 eV a molecule (47% to 57% of the mean size). Their spread doesn't show this error, and how it's shared among the steps is unknown.", "A random 162 steps were searched again on PET-MAD alone, about three times as hard and from another seed. In rev-vdW-DF2 its top was over 0.1 eV lower (about 14% of a typical barrier) in 24, and that much higher in 11. Only 10 of the lower ones were converged saddles that lead to the products, and those were at most 0.5 eV lower.", "As a test of the program alone, VASP made r²SCAN+rVV10 single points on the same structures for 1099 steps of smaller fragments without spin. Its barriers differed from our DFT code's by a mean 0.004 eV (0.6% of their mean size), and by at most 0.03."], "outcome": "On the lowest proposed path DFT couldn't converge this step's saddle, so the barrier is only an estimate, which may be too high or too low. The top is no stationary point: DFT relaxed it with its reacting coordinates held where PET-MAD's path was highest, and with springs on any other bond within the adsorbate that was about to part. ", "reaction_energy_eV": {"rev-vdW-DF2": -2.54, "r²SCAN+rVV10": -2.7, "optB88-vdW": -2.43, "RPBE": -1.97, "range": "0.73 eV, 30% of their mean size (0.27 eV without RPBE)", "signs": "agree"}, "in_rev-vdW-DF2": {"apart": {"Ir(MeCp)(chd)*": "C to 1 Ir", "O*": "O to 3 Ir", "Ir(chd)*": "Ir to 3 Ir", "cyclo[C(CH3)(O)CHCHCHCH]*": "O to 1 Ir; C to 1 Ir (×4)"}, "at_the_top": {"bonds_to_the_slab_Å": {"C7–Ir(s)": [2.15], "C9–Ir(s)": [2.12], "C11–Ir(s)": [2.21], "O29–Ir(s)": [2.03, 2.09, 2.12]}, "own_bonds_Å": {"Ir1–C6": 2.35, "C2–C6": 1.49, "Ir1–C7": 2.21, "C6–C7": 1.49, "Ir1–C9": 2.28, "C7–C9": 1.54, "C9–H10": 1.16, "C9–C11": 1.5, "C6–C13": 1.39, "C11–C13": 1.46, "Ir1–C15": 2.12, "Ir1–C17": 2.12, "C15–C17": 1.44, "Ir1–C19": 2.12, "C17–C19": 1.44, "C19–C21": 1.52, "C21–C24": 1.54, "Ir1–C27": 2.12, "C15–C27": 1.44, "C24–C27": 1.51}, "bader_charge_e": -0.58, "bader_charges_e": {"Ir1": 0.48, "C2": 0.03, "C6": -0.08, "C7": -0.24, "C9": -0.2, "C11": -0.07, "C13": -0.05, "C15": -0.09, "C17": -0.09, "C19": -0.06, "C21": 0.05, "C24": 0.05, "C27": -0.06, "O29": -0.79}, "work_function_eV": {"clean": 5.75, "with_it": 4.27}, "d_band_centre_of_the_bonded_atoms_when_clean_eV": -2.13, "largest_move_of_a_slab_atom_Å": 0.11, "wavenumbers_cm-1": "8 32 55 60 80 85 100 136 148 152 180 197 231 244 290 326 335 392 403 407 431 438 488 511 542 570 599 608 643 732 766 774 784 820 829 833 841 856 859 889 899 926 939 950 969 993 1001 1001 1006 1039 1046 1095 1102 1123 1142 1168 1217 1221 1244 1251 1286 1299 1317 1356 1382 1396 1403 1417 1420 1434 1446 1484 2468 2891 2911 2914 2923 2943 2961 2982 3020 3021 3023 3039 3084 3097 3112", "structure_Å": "Ir1 0.00 0.00 4.11; C2 -2.95 1.31 3.41; H3 -3.62 1.69 2.61; H4 -3.28 0.28 3.64; H5 -3.09 1.95 4.29; C6 -1.54 1.33 2.94; C7 -0.90 0.27 2.11; H8 -1.21 -0.79 2.26; C9 0.58 0.66 2.00; H10 1.36 0.08 2.63; C11 0.55 2.15 2.20; H12 1.48 2.63 2.50; C13 -0.64 2.39 3.02; H14 -0.87 3.35 3.50; C15 1.12 -1.08 5.55; H16 2.12 -0.78 5.84; C17 -0.06 -0.52 6.16; H18 0.01 0.22 6.95; C19 -1.29 -0.91 5.52; H20 -2.18 -0.35 5.81; C21 -1.54 -2.35 5.08; H22 -2.39 -2.36 4.38; H23 -1.85 -2.94 5.96; C24 -0.28 -2.94 4.42; H25 0.06 -3.86 4.93; H26 -0.49 -3.24 3.38; C27 0.84 -1.93 4.41; H28 1.69 -2.18 3.77; O29 -2.62 4.03 1.39; Ir(s) -1.34 0.19 0.00; Ir(s) 1.42 0.19 0.10; Ir(s) 0.13 2.61 0.08; Ir(s) -2.68 2.54 0.02; Ir(s) -4.04 4.93 0.09; Ir(s) -1.29 4.94 0.07"}}, "notes": ["Ir(MeCp)(chd)* is taken as it lands from the gas, with no full bond from its Ir to the slab. A form with one may be much lower, and may be the one in which it lands on another face.", "Whatever has over nine atoms other than H is in a wider cell than the rest. Each energy is taken against its own cell's clean slab."], "run_times": ["a search for a fragment's poses with the learned potential PET-MAD (178 atoms): 1,003 s on 16 vCPUs (AMD EPYC).", "a search for a step's saddles with the learned potential PET-MAD (179 atoms): 10,918 s on 16 vCPUs (AMD EPYC).", "rev-vdW-DF2 search for a saddle and its ends in our DFT code, with the learned potential PET-MAD choosing the steps (179 atoms): 21,510 s on 16 vCPUs (AMD EPYC).", "rev-vdW-DF2 relaxation of a slab in our DFT code (150 atoms): 177 s on 16 vCPUs (AMD EPYC).", "a run of our DFT code that needed more memory, 2 runs (150 to 179 atoms): 257 to 408 s each on 16 vCPUs (AMD EPYC).", "rev-vdW-DF2 single point on a slab in our DFT code, with a search for lower electronic states, 2 runs (150 to 179 atoms): 979 to 1,755 s each on 32 vCPUs (AMD EPYC, Intel Xeon).", "r²SCAN+rVV10 single point on a slab in our DFT code, with a search for lower electronic states, 2 runs (150 to 179 atoms): 796 to 1,125 s each on 16 vCPUs (AMD EPYC).", "optB88-vdW single point on a slab in our DFT code, with a search for lower electronic states, 2 runs (150 to 179 atoms): 234 to 347 s each on 16 vCPUs (AMD EPYC).", "RPBE single point on a slab in our DFT code, with a search for lower electronic states, 2 runs (150 to 179 atoms): 158 to 310 s each on 16 vCPUs (AMD EPYC).", "rev-vdW-DF2 single point on a slab in our DFT code, with a search for lower electronic states (150 atoms): 92 s on 16 vCPUs (AMD EPYC).", "searches for saddles and their ends with a learned potential, and not DFT (179 atoms): 39 s on one shared H100.", "rev-vdW-DF2 force constants of an adsorbate by finite differences in our DFT code, 5 runs (179 atoms): 3,214 to 4,176 s each on 16 vCPUs (AMD EPYC)."]}